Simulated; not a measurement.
{"material": "amorphous Ba₃₇Zr₃₂La₃₁ oxide", "nominal_atomic_percent": {"Ba": 14.95, "La": 12.53, "O": 59.6, "Zr": 12.93}, "how_its_cells_were_made": "The learned potential PET-MAD-S 1.6 cooled 6 melts of about 101 atoms (starting temperature 4400 to 4500 K) at 96 to 99 K/ps, with its pressure corrected to DFT's, to 45% of their starting temperature, and then to 300 K in a few ps. VASP, in r²SCAN+rVV10 without spin, then relaxed each glass's atoms and volume at 0 K. Springs kept the hot anions from pairing. So fast a quench leaves more disorder than a real glass has, and the composition may really crystallise or unmix.", "cell": "Number 3 of 6. One cell's values scatter about the glass's.", "atoms_in_the_cell": {"Ba": 15, "La": 14, "O": 62, "Zr": 13}, "structure": {"method": "A learned potential's quench, last relaxed in r²SCAN+rVV10 by our DFT code.", "cubic_cell_side_angstrom": 12.194, "positions_angstrom": {"Ba": [[8.15, 2.03, 10.03], [10.14, 7.18, 2.12], [2.52, 0.61, 1.5], [7.99, 11.68, 4.73], [6.64, 8.89, 2.33], [7.0, 10.94, 8.42], [8.46, 11.85, 0.69], [8.71, 7.69, 10.56], [3.63, 1.32, 8.19], [11.79, 10.73, 2.21], [4.54, 7.85, 9.61], [5.69, 2.07, 5.59], [12.16, 5.57, 4.8], [5.98, 2.0, 2.15], [1.98, 10.56, 9.88]], "La": [[3.85, 3.39, 11.26], [11.05, 1.87, 4.01], [3.88, 5.34, 5.99], [0.98, 7.13, 11.78], [7.36, 7.98, 5.82], [0.03, 1.57, 10.72], [2.02, 8.22, 3.51], [6.32, 4.88, 8.59], [0.93, 4.19, 1.19], [4.04, 5.46, 2.32], [10.44, 11.74, 7.97], [11.77, 8.14, 8.42], [0.96, 11.35, 5.49], [0.4, 2.75, 7.32]], "O": [[6.46, 6.11, 10.66], [8.96, 8.74, 4.04], [5.35, 8.89, 7.28], [6.12, 4.73, 6.19], [3.43, 3.15, 5.94], [1.9, 1.01, 6.22], [2.9, 8.46, 11.42], [0.84, 0.73, 3.56], [1.82, 2.43, 12.07], [7.83, 6.83, 7.92], [1.29, 5.16, 7.1], [10.03, 9.68, 9.34], [0.53, 3.12, 4.95], [0.44, 0.35, 8.71], [2.07, 10.02, 2.01], [4.03, 7.94, 2.06], [10.58, 4.17, 6.49], [3.19, 11.22, 11.92], [5.48, 4.31, 0.69], [6.07, 9.72, 4.7], [7.0, 11.8, 2.51], [0.72, 6.75, 1.9], [11.96, 8.77, 4.03], [8.66, 4.18, 11.67], [2.75, 9.84, 5.34], [3.95, 5.59, 8.5], [10.92, 3.07, 9.32], [10.7, 11.27, 4.57], [10.39, 6.18, 9.06], [0.56, 5.13, 10.5], [10.6, 7.39, 6.45], [0.06, 9.04, 10.67], [5.33, 11.9, 6.61], [2.45, 3.47, 2.76], [1.73, 7.33, 9.15], [10.14, 0.11, 10.31], [8.37, 0.98, 7.63], [8.59, 5.87, 5.33], [11.83, 9.99, 6.94], [10.8, 1.41, 6.36], [9.96, 9.73, 0.45], [5.49, 9.97, 0.17], [4.52, 11.31, 9.49], [11.01, 4.12, 2.69], [7.06, 12.0, 10.78], [2.79, 5.25, 0.2], [10.7, 6.3, 11.9], [8.41, 3.99, 8.04], [6.27, 6.66, 3.94], [2.72, 6.17, 4.26], [9.55, 1.7, 1.97], [0.11, 11.67, 11.94], [2.12, 3.22, 9.16], [4.75, 1.35, 12.19], [5.49, 2.88, 9.42], [8.24, 2.65, 4.96], [11.16, 3.33, 12.15], [3.97, 1.19, 3.78], [8.01, 4.51, 2.22], [8.81, 9.96, 6.54], [7.8, 7.07, 0.83], [5.41, 3.99, 3.69]], "Zr": [[7.13, 4.94, 4.23], [2.39, 2.22, 4.44], [10.89, 10.48, 11.07], [9.15, 2.64, 6.71], [9.45, 5.77, 7.23], [4.66, 10.17, 5.93], [7.13, 5.33, 0.22], [10.42, 9.29, 5.32], [9.66, 3.54, 1.37], [3.57, 9.44, 0.74], [1.97, 5.3, 8.89], [10.8, 4.75, 10.55], [5.13, 11.74, 11.32]]}}, "density": {"method": "The volume that VASP's r²SCAN+rVV10 gave after the learned potential's quench.", "known_error": "It was 4% from the measured density (root mean square) in 45 oxide glasses and dense films.", "g_per_cm3": 5.66}, "thermal_conductivity": {"method": "Calculated by the harmonic theory of Allen and Feldman, in r²SCAN+rVV10 without spin, by our plane-wave PAW DFT code. That relaxed the cell's atoms again at its volume, to 0.003 eV/Å, and found its force constants by perturbation theory, at 500 eV and Γ. They were interpolated to 4×4×4 wavevectors, with the long-ranged forces of the Born charges. A mode's diffusivity sums its couplings to the others by the heat flux, and we gave that sum's delta function a Gaussian's standard deviation of 0.77 meV, which is four spacings of the lower half of the modes. The modes have Bose–Einstein statistics, and the structure is frozen at every temperature. Anharmonicity, the long free paths of sound waves, any electrons' heat and a film's interfaces are left out.", "known_error": "It usually reads low, and it failed its check on films. For about 55 bulk oxide glasses at room temperature, it gave a median 0.8 of the measured value, and 0.65 to 1.1 for eight in ten. About a quarter of those were measured as diffusivities, which we multiplied by our own heat capacities. For 19 oxide and nitride films the median was 0.8 too, but that range was 0.5 to 1.6, and it predicted the changes between one laboratory's films no better than assuming none. In–Zn and In–Ga–Zn oxides read 0.45 to 0.75, and no oxide of Hf or Zr could be checked. Other temperatures are nearly unchecked, and the cold values can be much lower still, as Si₃N₄'s was at 100 K.", "at_300_k_w_per_m_k": 0.641, "along_x_y_and_z_at_300_k_w_per_m_k": [0.655, 0.635, 0.632], "by_temperature_w_per_m_k": {"100 K": 0.376, "150 K": 0.487, "200 K": 0.56, "250 K": 0.608, "300 K": 0.641, "400 K": 0.679, "500 K": 0.699, "600 K": 0.711}}, "dielectric_response": {"method": "Perturbation theory in r²SCAN+rVV10 by our DFT code, on a shifted 2×2×2 mesh, with the ions' part from the harmonic modes at Γ. One soft mode can dominate that part in a cell.", "known_error": "These weren't themselves checked against measurements. In 356 oxide cells both constants were a median 2% above those of a method in VASP, whose static constant erred by about 25% against measured oxides. That one was 1.6 to 1.8 times too high for five of nine films with much La or Zr, and only 0.4 to 0.6 of the four highest measured constants, those of Nb₂O₅, SrTa₂O₆, LaLuO₃ and a bismuth borate.", "electronic_dielectric_constant": 4.0, "static_dielectric_constant": 21.5, "mean_born_charges_e": {"Ba": 2.75, "La": 4.01, "O": -2.52, "Zr": 4.51}}, "run_times": ["r²SCAN+rVV10 relaxation, perturbation theory with a field and Allen–Feldman sums in our DFT code (104 atoms): 877 s on 16 vCPUs (AMD EPYC)."]}